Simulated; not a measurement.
{"formula": "CaPtInSn", "space_group": "C2/m", "property": "plasma frequency and Fermi velocity", "method": {"name": "r²SCAN", "program": "The DFT code and BoltzTraP2 26.3.1", "known_error": "In our tests on 28 metals, its plasma frequencies missed the measured ones by 13% in the median and were mostly too high, most of all in the magnets Fe and FeSn, at 1.7 and 2.6 times the measured."}, "notes": ["BoltzTraP2 interpolated the bands from 845 irreducible k-points. The sums over the Fermi surface are at 300 K, without spin–orbit coupling. The plasma frequency is Drude's, unscreened. All electrons are taken to have one mean free path λ, which isn't calculated. Correlations that make electrons heavier are left out."], "structure": {"cell": {"a": 10.794, "b": 4.447, "c": 7.55, "beta": 90.84}, "sites": [["Ca", "4i", 0.0704, 0, 0.2493], ["Pt", "4i", 0.2105, 0, 0.7406], ["In", "4i", 0.3568, 0, 0.0466], ["Sn", "4i", 0.3608, 0, 0.4495]], "relaxed_in": "r²SCAN", "starting_structure": "a calculated one from the Open Quantum Materials Database"}, "values": {"plasma_frequency_eV": 4.22, "rms_fermi_velocity_1e5_m_per_s": 7.26, "resistivity_times_mean_free_path_1e-16_ohm_m2": 21.5, "lowest_plasma_frequency_eV": 3.79, "highest_plasma_frequency_eV": 4.91, "resistivity_times_mean_free_path_along_best_axis_1e-16_ohm_m2": 16.1, "resistivity_times_mean_free_path_along_worst_axis_1e-16_ohm_m2": 27.4}, "ground_state": {"method": "r²SCAN", "program": "dft", "energy_above_hull_meV_per_atom": 0, "magnetic_order": "none"}, "notes_on_the_results": {"notes": ["The plasma frequency is 4.91 eV along b, 3.85 at 12° from the normal to the bc plane and 3.79 at 12° from c, with a root mean square of 4.22. On their own k-mesh, these sums have 0.29 states per eV and atom at the Fermi level.", "The resistivity times λ is 16.1 × 10⁻¹⁶ Ω m² along b, 24.2 at 3° from a and 27.4 at 3° from the normal to the ab plane, with a harmonic mean of 21.5."]}, "run_times": {"this_property": ["r²SCAN single point with band energies, 5 runs (8 atoms, 240 k-points): from 6 s (bands at 124 k-points) to 24 s (bands at 320 k-points) on 16 vCPUs, summing to 82 s.", "BoltzTraP2, band interpolation and Boltzmann transport, 3 runs (8 atoms, 5 bands): from 6 s (124 irreducible k-points) to 8 s (845 irreducible k-points) on 4 vCPUs (AMD EPYC), summing to 21 s.", "Together these used 23 vCPU-minutes."]}}